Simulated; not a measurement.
{"material": "AlN with La on 25% of the cation sites, with the dopants in quasi-random arrangement 2, stress-free", "series": ["AlN with 12 La on cation sites, in a cell of 48 formula units, stress-free: the dopants' arrangement changes", "AlN with 12 X on cation sites, in a cell of 48 formula units, with the dopants in quasi-random arrangement 2, stress-free: the element X changes", "AlN with n La on cation sites, in a cell of 48 formula units, with the dopants in quasi-random arrangement 2, stress-free: the number n changes"], "method": "Plane-wave PAW DFT in our DFT code, with static nuclei, in a neutral periodic cell of 48 formula units, Al36La12N48. Structures were searched with the learned potential PET-MAD, which also proposed the steps, and relaxed on r²SCAN+rVV10's forces at the k-point (¼, ¼, ¼). Values in r²SCAN, PBEsol and LDA are each relaxed again in that functional, on its own lattice, and HSE06's are single points on the r²SCAN+rVV10 structures. Energies, gaps and charges are taken on four k-points that include Γ, after a search for lower electronic states, which also tries spin in the main method, and in the others if the gap is narrow. A gap is between the last filled and the first empty level there, a defect's included. The smooth cutoff is centred at 570 eV, or 510 eV in HSE06. The cell's size and c/a are free, and it keeps its hexagonal shape. The cations are in one fixed quasi-random arrangement. Coordinations are Hoppe's effective ones, with their weighted bond lengths. The dopants' and vacancies' sites aren't searched again in the reversed state, so it can differ in energy. Uniform reversal is a climbing elastic band on which the columns of atoms along c are held in step. The atoms are otherwise free. A barrier is its top over the starting state. That top wasn't tested for a second unstable direction, so a lower way may lie beside it. The polarisation is half the charge that a reversal moves along c, by Berry phases. Those phases, and the images' and the reversed state's energies, are at (¼, ¼, ¼). The steepest slope is the field along c at which the band's own path would run downhill throughout. Nothing is relaxed in a field, so it only estimates the intrinsic coercive field. Real films switch by nuclei and moving walls, at lower fields. The free path holds no atoms, and its barrier depends on the cell's size. It was searched with PET-MAD, on which its way between the saddles rests. The other methods have only the saddle that is highest in the main one.", "known_errors": ["The checks against measurements give mean differences, for r²SCAN+rVV10 unless another method is named. Our marks were set beforehand. A value's is in brackets, and changes between compositions or stresses have to be within 50% of their size, with 80% going the right way.", "The polarisation, against the remanent one of AlScN, AlBN, AlYN, AlGdN, GaScN and ZnMgO films: 7% off on 15 values (mark 10%); the changes are 37% off; 6 of 6 go the right way. This met our marks.", "The steepest slope of a uniform reversal's energy against its polarisation, in stress-free cells, against alloy films' coercive fields: 4.0 times as large on 9 values (mark 50%). This missed our marks. In clamped AlScN it's 6 times. Films switch by nuclei and moving walls.", "That slope's relative changes, against those of coercive fields: the changes are 39% off; 12 of 14 go the right way. This met our marks.", "Barriers have no measured values. Other dopants weren't checked, nor the effects of vacancies.", "VASP's r²SCAN+rVV10 differs by 1% on 6 barriers (of 228 meV per formula unit on average).", "In undoped crystals, on 24 barriers (of 409 meV per formula unit on average), the differences from the RPA are 3% for r²SCAN+rVV10, 4% for r²SCAN, 8% for PBEsol, 4% for LDA and 2% for HSE06.", "The free path is searched twice, the second time harder, and the lower sound one is kept. ", "Our DFT code warns that the Berry phases' mesh is coarse, but 2×2×4 k-points changed 7 polarisations by 0.2% at most.", "Another quasi-random arrangement of the dopants changed 12 uniform barriers by 4% on average, and 19 meV per formula unit at most."], "starting_state": {"r²SCAN+rVV10": {"a_A": 3.351, "c_A": 5.239, "c_over_a": 1.563, "mean_u": 0.3862, "least_and_most_buckling_of_a_column_A": [0.14, 0.78], "volume_per_cation_site_A3": 25.47, "by_element": {"Al": {"coordination": 3.8, "bond_A": 1.916, "bader_charge_e": 2.47}, "La": {"coordination": 4.2, "bond_A": 2.373, "bader_charge_e": 1.82}, "N": {"coordination": 3.1, "bond_A": 1.93, "bader_charge_e": -2.31}}}, "gap_eV": {"r²SCAN+rVV10": 2.26, "HSE06": 3.03}}, "uniform_reversal": {"by the layered hexagonal structure": {"motion": "Each buckled layer flattens, and buckles the other way.", "barrier_meV_per_formula_unit": {"r²SCAN+rVV10": 248.2, "r²SCAN": 251.6, "PBEsol": 208.2, "LDA": 210.7, "HSE06": 242.5}, "polarisation_uC_per_cm2": {"r²SCAN+rVV10": 111.3, "r²SCAN": 110.7, "PBEsol": 110.8, "LDA": 112.7}, "steepest_slope_as_a_field_there_and_back_MV_per_cm": {"PBEsol": [44.7, 46.0]}, "reversed_state's_energy_meV_per_formula_unit": {"r²SCAN+rVV10": -7.1, "r²SCAN": -6.2, "PBEsol": -6.5, "LDA": -7.0}, "no_field": "In r²SCAN+rVV10, r²SCAN and LDA the band takes another way, or is too irregular for one.", "r²SCAN+rVV10": {"anions'_mean_travel_against_the_cations_A": 1.188, "effective_charge_of_an_anion_over_that_travel_e": -2.98, "images": {"charge_switched_uC_per_cm2": [0.0, -0.5, -0.8, 0.2, 1.8, 3.4, 5.8, 10.1, 17.1, 26.2, 37.2, 50.1, 65.2, 83.2, 102.7, 119.3, 143.1, 159.8, 174.7, 187.4, 198.1, 206.6, 213.1, 217.5, 219.8, 221.2, 222.6], "energy_meV_per_formula_unit": [0.0, 4.9, 6.0, 4.3, 18.4, 36.9, 59.1, 85.8, 117.7, 150.1, 179.0, 202.1, 220.5, 235.9, 245.7, 248.4, 242.4, 230.3, 215.7, 195.4, 162.8, 121.2, 80.9, 47.4, 21.4, 3.7, -7.1], "largest_force_left_eV_per_A": 0.08}}, "top": {"r²SCAN+rVV10": {"a_A": 3.651, "c_A": 4.353, "c_over_a": 1.192, "mean_u": 0.5065, "least_and_most_buckling_of_a_column_A": [-0.06, 0.02], "volume_per_cation_site_A3": 25.12, "by_element": {"Al": {"coordination": 4.0, "bond_A": 1.943, "bader_charge_e": 2.48}, "La": {"coordination": 4.7, "bond_A": 2.424, "bader_charge_e": 1.83}, "N": {"coordination": 3.3, "bond_A": 1.959, "bader_charge_e": -2.32}}}, "gap_eV": {"r²SCAN+rVV10": 1.79, "HSE06": 2.43}}}}, "lowest_free_path_found": {"search": "PET-MAD relaxed 10 paths, towards 1 reversed state. The one that was kept, by its r²SCAN+rVV10 top, began as the route by the layered hexagonal structure, taken by single columns. It has 15 high summits in PET-MAD, of which r²SCAN+rVV10 refined 1.", "barrier_meV_per_formula_unit": {"r²SCAN+rVV10": 14.9, "r²SCAN": 11.4, "PBEsol": 18.7, "LDA": 20.0, "HSE06": 11.4}, "PET-MAD": {"deepest_well_on_the_way_under_both_polar_states_meV_per_formula_unit": 12}, "r²SCAN+rVV10": {"barrier_eV_per_cell": 0.72, "barrier_over_the_lowest_uniform_one": 0.06, "columns_at_the_top": {"under a fifth of the way": 11, "on their way": 3, "over four fifths of the way": 10}}, "top": {"r²SCAN+rVV10": {"a_A": 3.343, "c_A": 5.331, "c_over_a": 1.595, "mean_u": 0.4878, "least_and_most_buckling_of_a_column_A": [-0.79, 0.79], "volume_per_cation_site_A3": 25.81, "by_element": {"Al": {"coordination": 3.9, "bond_A": 1.914, "bader_charge_e": 2.48}, "La": {"coordination": 4.2, "bond_A": 2.383, "bader_charge_e": 1.83}, "N": {"coordination": 3.1, "bond_A": 1.927, "bader_charge_e": -2.32}}}, "gap_eV": {"r²SCAN+rVV10": 2.08, "HSE06": 2.81}}}, "changes": {"from": "AlN with La on 25% of the cation sites, stress-free", "the barrier to uniform reversal by the layered hexagonal structure, in meV per formula unit": {"r²SCAN+rVV10": -71.1, "r²SCAN": -68.1, "PBEsol": -58.8, "LDA": -62.1, "HSE06": -73.3, "methods_agree_on_the_sign": "yes"}, "the barrier on the lowest free path found, in meV per formula unit": {"r²SCAN+rVV10": -36.7, "r²SCAN": -37.3, "PBEsol": -28.6, "LDA": -30.2, "HSE06": -35.2, "methods_agree_on_the_sign": "yes"}, "the polarisation that reverses by the layered hexagonal structure, in μC/cm²": {"r²SCAN+rVV10": -4.4, "r²SCAN": -4.5, "PBEsol": -3.9, "LDA": -4.0, "methods_agree_on_the_sign": "yes"}}, "r²SCAN+rVV10_structure_at_the_top_by_the_layered_hexagonal_structure": {"cell_A": [[10.953, 0.0, 0.0], [0.0, 12.647, 0.0], [0.0, 0.0, 8.706]], "fractional_positions": {"Al": "0.0061 0.0028 0.9390; 0.1536 0.2580 0.9659; 0.0342 0.1614 0.2192; 0.1318 0.4189 0.2315; 0.0113 0.0028 0.4977; 0.1506 0.2639 0.4782; 0.0193 0.1669 0.7206; 0.1328 0.4196 0.7108; 0.1341 0.7556 0.9647; 0.9806 0.6597 0.2431; 0.1768 0.8930 0.2184; 0.9915 0.4953 0.4722; 0.1345 0.7521 0.4795; 0.9888 0.6650 0.7021; 0.1308 0.8961 0.7207; 0.3146 0.2422 0.2287; 0.4409 0.2990 0.4711; 0.3243 0.1999 0.7191; 0.5223 0.4137 0.7033; 0.2439 0.6533 0.2330; 0.5376 0.9592 0.2191; 0.2809 0.5099 0.4907; 0.2875 0.6715 0.7100; 0.7039 0.0010 0.9791; 0.8633 0.2375 0.9733; 0.7451 0.1437 0.2268; 0.8441 0.3929 0.2391; 0.7080 0.9984 0.4524; 0.8738 0.2358 0.4587; 0.8454 0.3934 0.6950; 0.6882 0.4780 0.9612; 0.8390 0.7428 0.9502; 0.7026 0.6331 0.2219; 0.7206 0.4901 0.4651; 0.8351 0.7390 0.4859; 0.8449 0.9128 0.7146", "La": "0.9636 0.5090 0.9697; 0.3127 0.0253 0.9894; 0.5317 0.2555 0.9918; 0.4882 0.4783 0.2402; 0.3146 0.0243 0.4520; 0.3120 0.4939 0.9597; 0.4607 0.7624 0.0095; 0.4760 0.7508 0.4285; 0.5116 0.9261 0.7125; 0.6790 0.1749 0.7024; 0.8920 0.8977 0.2156; 0.6451 0.6445 0.7238", "N": "0.0748 0.0149 0.2271; 0.1478 0.2715 0.2281; 0.0237 0.1585 0.4811; 0.1377 0.4131 0.4862; 0.0039 0.0052 0.7194; 0.1644 0.2584 0.7233; 0.0205 0.1559 0.9651; 0.1317 0.4003 0.9668; 0.9856 0.5010 0.2502; 0.1143 0.7569 0.2361; 0.9891 0.6625 0.4792; 0.1468 0.9039 0.5025; 0.9738 0.5010 0.6973; 0.1381 0.7458 0.7158; 0.9900 0.6884 0.9733; 0.1418 0.9050 0.9472; 0.3508 0.9061 0.2189; 0.4778 0.2834 0.2633; 0.3064 0.2104 0.4516; 0.4454 0.4483 0.5159; 0.3505 0.0532 0.7219; 0.4739 0.2714 0.7016; 0.3159 0.2126 0.0034; 0.5265 0.4434 0.9311; 0.2651 0.5069 0.2446; 0.5333 0.6674 0.2118; 0.2784 0.6686 0.4470; 0.5404 0.9472 0.4397; 0.2529 0.5284 0.7065; 0.4431 0.7309 0.7261; 0.2728 0.6788 0.0093; 0.5356 0.9574 0.0053; 0.7066 0.9998 0.2204; 0.8805 0.2391 0.2205; 0.7349 0.1487 0.4404; 0.8564 0.3900 0.4635; 0.7024 0.9938 0.7213; 0.8771 0.2496 0.7225; 0.7238 0.1501 0.9935; 0.8076 0.3782 0.9777; 0.7044 0.4794 0.2502; 0.8319 0.7265 0.2284; 0.7037 0.6407 0.4636; 0.8558 0.9135 0.4918; 0.6871 0.4523 0.6816; 0.8416 0.7550 0.7153; 0.7284 0.6231 0.9764; 0.8503 0.9140 0.9492"}}, "run_times": ["one route's r²SCAN+rVV10 relaxations and elastic bands in our DFT code, with starts and steps from PET-MAD (96 atoms): 2,981 s on 8 vCPUs (Intel Xeon).", "a search for paths with PET-MAD, and its r²SCAN+rVV10 saddles in our DFT code, 2 runs (96 atoms): 2,532 to 5,071 s each on 16 vCPUs (AMD EPYC, Intel Xeon).", "r²SCAN+rVV10 single points in our DFT code, with a search for lower electronic states and Bader charges (96 atoms): 601 s on 8 vCPUs (Intel Xeon).", "the phases, bands and saddle relaxed again in r²SCAN, in our DFT code, with steps from PET-MAD (96 atoms): 1,033 s on 8 vCPUs (Intel Xeon).", "r²SCAN single points in our DFT code, with a search for lower electronic states (96 atoms): 86 s on 8 vCPUs (AMD EPYC).", "the phases, bands and saddle relaxed again in PBEsol, in our DFT code, with steps from PET-MAD (96 atoms): 2,771 s on 8 vCPUs (Intel Xeon).", "PBEsol single points in our DFT code, with a search for lower electronic states (96 atoms): 81 s on 8 vCPUs (Intel Xeon).", "the phases, bands and saddle relaxed again in LDA, in our DFT code, with steps from PET-MAD (96 atoms): 1,114 s on 8 vCPUs (Intel Xeon).", "LDA single points in our DFT code, with a search for lower electronic states (96 atoms): 40 s on 8 vCPUs (AMD EPYC).", "HSE06 single points in our DFT code, with a search for lower electronic states (96 atoms): 776 s on 16 vCPUs (Intel Xeon).", "r²SCAN+rVV10 single points in our DFT code, with a search for lower electronic states and Berry phases (96 atoms): 591 s on 8 vCPUs (Intel Xeon).", "r²SCAN single points in our DFT code, with a search for lower electronic states and Berry phases (96 atoms): 1,340 s on 8 vCPUs (Intel Xeon).", "PBEsol single points in our DFT code, with a search for lower electronic states and Berry phases (96 atoms): 645 s on 8 vCPUs (Intel Xeon).", "LDA single points in our DFT code, with a search for lower electronic states and Berry phases (96 atoms): 710 s on 8 vCPUs (Intel Xeon)."]}